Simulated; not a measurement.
{"molecule": "CoFCl(tmeda)", "what": "The cross section and rate for the ionisation of chlorofluoro(tetramethylethylenediamine)cobalt by electrons, with its polarisability, in the gas", "formula": "C6H16ClCoFN2", "ligands": {"tmeda": "tetramethylethylenediamine"}, "about": "Each species is calculated as one molecule in vacuum, in its lowest form found. Molecules are chosen to fill series, and some have never been made.", "method": {"structure": "The lowest form found of the neutral, a quartet, from starts that the learned potential OrbMol-v2 proposed. It was relaxed in ωB97X-D3(BJ), in PySCF.", "cross_section": "The binary-encounter-Bethe (BEB) model of Kim and Rudd (Phys. Rev. A 50, 3954), a formula with no fitted constant, on the binding and kinetic energies of Hartree–Fock orbitals from PySCF 2.15.1. Those are in def2-TZVP. The level with the largest share (46%) of the orbital that ωB97X-D3(BJ)'s ion lacks is moved to ωB97M-V's vertical ionisation energy, as is any that lies above that, and the others keep Hartree–Fock's energies, which are often too deep. The rates depend strongly on those levels, so they're rougher than the peak. It's the total over all the ions that a collision gives, but leaves out excitation followed by autoionisation. Orbitals of like energies are listed together. Atoms beyond Ne have that basis uncontracted, and SBKJC core potentials, after Huo and Kim (Chem. Phys. Lett. 319, 576). Ionisation from those cores is left out.", "on_G₀W₀'s_levels": "The same sum, on ωB97X-D3(BJ)'s orbitals in that basis, with their binding energies from PySCF's G₀W₀ (density-fitted, by analytic continuation), and with no level moved. Each estimates a band of the photoelectron spectrum, without spin–orbit coupling, though beyond about 20 eV a real band often breaks up into satellites. Levels that DFT puts deeper than 40 eV only keep DFT's energies, and are marked so. A level's make-up is Löwdin's, in the free atoms' orbitals. Each spin has levels of its own, which only roughly stand for the ion's multiplets.", "dipole_and_polarisability": "ωB97M-V without its VV10 term, in PySCF, with all electrons in x2c-TZVPPall and diffuse functions. The polarisability is the electronic part alone, from the dipole in small static fields."}, "checks_against_measurements": ["On 1 measured peak cross section of a transition metal's compound, BEB on Hartree–Fock's levels is off by 0.30 Å² (2.0%), but that is too few to judge. BEB on G₀W₀'s levels is off by 9.7%.", "The rates, and the cross sections away from the peak, aren't checked.", "On 23 measured first photoelectron bands of transition metals' compounds (mostly closed shells), G₀W₀ is off by a mean of 0.25 eV (2.6%) and at most 0.7 eV, which passes the limit of 5% that was set beforehand. Their deeper levels aren't checked.", "On 16 measured polarisabilities (of hydrides, halides, three metallocenes and OsO4), ωB97M-V is off by a mean of 0.31 Å³ (3.6%), which passes the limit of 6% that was set beforehand, as do its trends. It had no case like this one, so this counts as unchecked."], "vertical_ionisation_energy_eV": {"ωB97M-V": 8.03, "PBE0-D3(BJ)": 7.67, "r²SCAN-D4": 7.17, "B2GP-PLYP-D3(BJ)": 8.04}, "Hartree–Fock_orbitals_[binding_eV,kinetic_eV,electrons]": [[10.4, 41.3, 1], [10.5, 34.4, 2], [10.6, 29.5, 1], [10.9, 44.5, 1], [11.3, 57.2, 1], [11.5, 37.0, 1], [11.8, 44.0, 1], [12.3, 47.3, 2], [12.9, 132.2, 1, "moved to the ionisation energy"], [13.3, 123.4, 1], [13.6, 86.9, 2], [14.0, 38.4, 1], [14.1, 60.2, 2], [14.2, 43.7, 1], [14.2, 78.0, 2], [14.7, 37.7, 4], [14.7, 81.3, 1], [14.8, 30.6, 1], [14.8, 69.0, 1], [14.8, 92.0, 1], [15.3, 32.2, 2], [15.8, 41.5, 2], [16.0, 32.2, 3], [16.0, 53.6, 1], [16.7, 168.6, 1], [17.1, 107.5, 2], [17.2, 31.9, 1], [17.5, 85.0, 1], [17.7, 34.9, 1], [17.9, 67.3, 1], [18.0, 30.5, 1], [18.5, 32.3, 1], [18.5, 100.8, 2], [18.8, 159.4, 1], [19.0, 130.9, 1], [19.2, 28.4, 2], [19.4, 75.3, 1], [19.6, 67.5, 1], [22.2, 37.6, 1], [22.3, 42.1, 1], [23.6, 38.7, 2], [25.4, 38.6, 2], [26.7, 32.5, 1], [26.7, 36.3, 3], [27.0, 18.5, 2], [28.6, 38.5, 2], [34.3, 47.5, 2], [35.1, 44.9, 2], [38.5, 104.9, 2], [75.9, 113.7, 3], [85.9, 116.2, 3], [119.9, 60.0, 1], [128.3, 60.8, 1], [306.9, 435.9, 12], [424.8, 601.9, 4], [711.4, 1013.4, 2]], "BEB_cross_section_Å²": {"10 eV": 0.0747, "12 eV": 0.591, "15 eV": 2.22, "20 eV": 6.84, "30 eV": 14.7, "50 eV": 22.4, "70 eV": 24.7, "100 eV": 24.9, "200 eV": 21.0, "500 eV": 12.9, "1000 eV": 8.03}, "its_peak": {"eV": 87, "Å²": 25.1}, "BEB_rate_coefficient_for_Maxwellian_electrons_m³_per_s": {"kT = 2 eV": {"value": 3.9e-16, "with_the_methods'_highest_and_lowest_ionisation_energies": [3.9e-16, 4.5e-16]}, "kT = 3 eV": {"value": 3.4e-15, "with_the_methods'_highest_and_lowest_ionisation_energies": [3.4e-15, 3.7e-15]}, "kT = 5 eV": {"value": 2.5e-14, "with_the_methods'_highest_and_lowest_ionisation_energies": [2.5e-14, 2.6e-14]}, "kT = 10 eV": {"value": 1.5e-13, "with_the_methods'_highest_and_lowest_ionisation_energies": [1.5e-13, 1.5e-13]}}, "on_G₀W₀'s_levels": {"G₀W₀_levels_[binding_eV,kinetic_eV,electrons,make-up]": [[8.4, 138.4, 1, "51% Co 3d, 39% Cl 3p"], [9.0, 123.2, 1, "50% Co 3d, 45% Cl 3p"], [9.1, 94.6, 1, "47% Cl 3p, 21% Co 3d"], [9.3, 75.2, 1, "57% Cl 3p"], [9.7, 68.6, 1, "69% Cl 3p"], [9.7, 98.8, 1, "29% N 2p, 22% Co 3d"], [9.9, 92.4, 1, "51% Cl 3p, 36% Co 3d"], [10.2, 76.5, 1, "58% Cl 3p, 26% Co 3d"], [10.6, 49.5, 1, "57% N 2p, 21% H 1s"], [10.7, 86.0, 1, "33% Cl 3p, 32% F 2p"], [10.8, 39.7, 1, "65% Cl 3p"], [11.0, 103.3, 1, "48% F 2p, 23% Co 3d"], [11.2, 121.0, 1, "49% F 2p, 33% Co 3d"], [11.3, 48.9, 1, "34% N 2p"], [11.6, 136.8, 1, "50% Co 3d, 24% F 2p"], [11.7, 89.3, 1, "80% F 2p"], [11.9, 99.5, 1, "72% F 2p, 23% Co 3d"], [12.1, 86.6, 1, "25% Co 3d"], [12.3, 145.8, 1, "58% Co 3d, 31% F 2p"], [12.8, 77.2, 1, "77% F 2p"], [12.8, 144.8, 1, "60% Co 3d"], [13.2, 37.6, 3, "54% C 2p, 30% H 1s"], [13.3, 43.0, 1, "55% C 2p, 25% H 1s"], [13.6, 73.9, 2, "38% C 2p, 24% H 1s"], [13.6, 98.7, 1, "35% Co 3d, 29% C 2p"], [13.8, 34.9, 2, "52% C 2p, 31% H 1s"], [13.9, 31.3, 2, "56% C 2p, 39% H 1s"], [13.9, 142.3, 1, "52% Co 3d, 36% F 2p"], [14.3, 32.3, 1, "56% C 2p, 33% H 1s"], [14.3, 40.5, 1, "52% C 2p, 31% H 1s"], [14.9, 33.3, 2, "56% C 2p, 34% H 1s"], [15.0, 30.8, 4, "60% C 2p, 31% H 1s"], [16.0, 34.5, 2, "46% C 2p, 26% H 1s"], [16.5, 30.9, 1, "49% C 2p, 23% N 2p"], [16.5, 34.7, 3, "47% C 2p, 25% N 2p"], [17.0, 33.1, 2, "52% C 2p, 26% N 2p"], [17.7, 29.2, 4, "51% C 2p, 21% H 1s"], [20.0, 39.0, 2, "32% H 1s, 28% C 2p"], [21.1, 39.1, 2, "31% H 1s, 25% C 2p"], [22.5, 18.2, 1, "83% Cl 3s"], [22.6, 39.8, 2, "40% C 2s, 27% H 1s"], [22.7, 20.7, 1, "75% Cl 3s"], [23.6, 33.2, 2, "37% C 2s, 24% H 1s"], [23.6, 38.4, 2, "47% C 2s, 30% H 1s"], [25.1, 39.6, 2, "50% C 2s"], [29.6, 47.6, 3, "44% N 2s, 25% C 2s"], [29.9, 45.8, 1, "41% N 2s, 30% C 2s"], [32.9, 106.1, 2, "95% F 2s"], [66.8, 113.6, 3, "100% Co 3p", "DFT's"], [71.1, 115.3, 3, "100% Co 3p", "DFT's"], [105.0, 59.8, 1, "99% Co 3s", "DFT's"], [109.0, 60.4, 1, "99% Co 3s", "DFT's"], [280.9, 435.5, 12, "99% C 1s", "DFT's"], [393.8, 601.4, 4, "100% N 1s", "DFT's"], [670.3, 1012.9, 2, "100% F 1s", "DFT's"]], "BEB_cross_section_Å²": {"10 eV": 0.174, "12 eV": 0.99, "15 eV": 3.26, "20 eV": 8.93, "30 eV": 18.1, "50 eV": 26.5, "70 eV": 28.9, "100 eV": 29.0, "200 eV": 24.3, "500 eV": 14.9, "1000 eV": 9.24}, "its_peak": {"eV": 84, "Å²": 29.3}, "BEB_rate_coefficient_for_Maxwellian_electrons_m³_per_s": {"kT = 2 eV": 5.9e-16, "kT = 3 eV": 4.8e-15, "kT = 5 eV": 3.3e-14, "kT = 10 eV": 1.8e-13}, "agreement": "Its first level, at 8.42 eV, is 5% above ωB97M-V's vertical ionisation energy. Its peak is 17% above that on Hartree–Fock's levels, and its rate at kT = 3 eV is 40% above theirs."}, "in_ωB97M-V": {"dipole_moment_D": 7.85, "mean_polarisability_Å³": 19.1}, "atoms_in_ωB97X-D3(BJ)_Å": "Co 0.000 0.000 0.000; F -1.619 -0.069 -0.863; Cl 0.868 1.144 1.690; C 1.335 -2.281 1.423; N 0.460 -2.061 0.262; C -0.790 -2.823 0.408; C 1.137 -2.397 -1.007; C 2.107 -1.297 -1.427; N 1.416 -0.003 -1.595; C 0.680 0.057 -2.869; C 2.365 1.116 -1.501; H 1.606 -3.349 1.514; H 2.246 -1.675 1.338; H 0.817 -1.950 2.332; H -0.596 -3.912 0.408; H -1.267 -2.547 1.358; H -1.475 -2.555 -0.406; H 1.673 -3.361 -0.924; H 0.360 -2.520 -1.774; H 2.876 -1.163 -0.653; H 2.628 -1.589 -2.358; H -0.069 -0.742 -2.917; H 1.374 -0.022 -3.726; H 0.133 1.008 -2.923; H 3.135 1.053 -2.292; H 1.817 2.062 -1.607; H 2.838 1.113 -0.511", "run_times": ["ωB97X-D3(BJ) relaxations of a neutral species, with its vibrations, and its single points in four functionals and with spin–orbit coupling, and its ions at that structure, its Hartree–Fock orbitals and its dipole in small fields, in PySCF (27 atoms): 3,676 s on 16 vCPUs (AMD EPYC).", "ωB97X-D3(BJ) single points of a neutral and its cation, with the neutral's Hartree–Fock orbitals and G0W0 levels, in PySCF (27 atoms): 782 s on 16 vCPUs (Intel Xeon)."]}